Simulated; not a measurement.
{"formula": "Li4PdHfO6", "space_group": "C2", "property": "electric field gradients and quadrupole couplings", "method": {"name": "r²SCAN", "program": "dft", "known_error": "In our tests on 74 crystals, 83 quadrupole couplings of various elements lay typically 10% from the measured ones, and within 25% four times in five, though small ones can be far off."}, "notes": ["The gradients are for atoms at rest. Vzz is the tensor's principal value of largest size. A coupling is the size of eQVzz/h, for the isotope's tabulated quadrupole moment Q (Stone, IAEA, INDC(NDS)-0833, 2021). A site's number counts its element's sites in the structure's order.", "Spin–orbit coupling is left out, which can move the gradients at and beside Hf. In our tests it moved some heavy elements' by next to nothing, and Bi's in Bi₂Se₃ by over half.", "The remaining notes are on the crystal's structure and ground state.", "In our tests on compounds of Rh, Ir, Pd, Pt or Au with oxygen or a halogen, the gap in r²SCAN was typically 30 to 50% narrower than HSE06's, which may itself be too wide."], "structure": {"cell": {"a": 5.171, "b": 9.021, "c": 5.161, "beta": 108.59}, "sites": [["Li", "2a", 0, 0, 0], ["Li", "2a", 0, 0.305, 0], ["Li", "2a", 0, 0.622, 0], ["Li", "2b", 0, 0.4727, 0.5], ["Pd", "2b", 0, 0.1396, 0.5], ["Hf", "2b", 0, 0.8075, 0.5], ["O", "4c", 0.23, 0.977, 0.7398], ["O", "4c", 0.2455, 0.1448, 0.264], ["O", "4c", 0.2402, 0.2963, 0.7358]], "relaxed_in": "r²SCAN", "starting_structure": "a calculated one from the Open Quantum Materials Database"}, "values": {"sites": {"Li1": {"Vzz_1e21_V_per_m2": -0.094, "asymmetry": 0.68, "Vzz_axis": "at 79° to its shortest bond (to O)", "isotope": "7Li", "quadrupole_coupling_size_MHz": 0.091, "highest_NQR_line_MHz": 0.049}, "Li2": {"Vzz_1e21_V_per_m2": -0.105, "asymmetry": 0.64, "Vzz_axis": "towards a neighbouring O", "isotope": "7Li", "quadrupole_coupling_size_MHz": 0.102, "highest_NQR_line_MHz": 0.054}, "Li3": {"Vzz_1e21_V_per_m2": 0.122, "asymmetry": 0.33, "Vzz_axis": "towards a neighbouring O", "isotope": "7Li", "quadrupole_coupling_size_MHz": 0.118, "highest_NQR_line_MHz": 0.06}, "Li4": {"Vzz_1e21_V_per_m2": -0.047, "asymmetry": 0.48, "Vzz_axis": "at 55° to its shortest bond (to O)", "isotope": "7Li", "quadrupole_coupling_size_MHz": 0.046, "highest_NQR_line_MHz": 0.024}, "Pd": {"Vzz_1e21_V_per_m2": null}, "Hf": {"Vzz_1e21_V_per_m2": 6.8, "asymmetry": 0.16, "isotope": "177Hf", "quadrupole_coupling_size_MHz": 554, "highest_NQR_line_MHz": 118}, "O1": {"Vzz_1e21_V_per_m2": 11.6, "asymmetry": 0.05, "isotope": "17O", "quadrupole_coupling_size_MHz": 7.19, "highest_NQR_line_MHz": 2.15}, "O2": {"Vzz_1e21_V_per_m2": 12.1, "asymmetry": 0.07, "isotope": "17O", "quadrupole_coupling_size_MHz": 7.46, "highest_NQR_line_MHz": 2.24}, "O3": {"Vzz_1e21_V_per_m2": 12.9, "asymmetry": 0.07, "isotope": "17O", "quadrupole_coupling_size_MHz": 7.96, "highest_NQR_line_MHz": 2.38}}}, "ground_state": {"method": "r²SCAN", "program": "dft", "energy_above_hull_meV_per_atom": 23, "magnetic_order": "none"}, "notes_on_the_results": {"notes": ["In 10²¹ V/m², Vzz comes out as −1.41 (asymmetry 0.19) at Pd. That isn't given as a value, since it's what is left of large parts that cancel, on which our codes have disagreed."]}, "run_times": {"this_property": ["r²SCAN single point with electric field gradients (12 atoms, 7×7×7 k-mesh): 36 s on 4 vCPUs (Intel Xeon)."]}}